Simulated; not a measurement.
{"formula": "Ti2Ni2Ag", "space_group": "P4/mbm", "property": "relaxed structure and formation energy", "method": {"name": "r²SCAN", "program": "dft", "known_error": "On alloys and other crystals with few anions or none in our tests, it missed measured formation enthalpies by 0.05 eV per atom and volumes by 1.5% on average. Its competing phases and elements may have used any of our builds. Put on one zero, their energies agreed within 0.13 meV per atom in nine of ten, but about one magnetic run in fifty ended in another state."}, "notes": ["A learned potential took the relaxation's first steps, and DFT finished it. No distortion of lower symmetry was looked for, except any that an order of spins or orbitals brings, so the crystal may be unstable against one.", "The hull is built from a list of measured and predicted phases of these elements, in the same method. Most of those were relaxed by a learned potential and then loosely by DFT, which in a few left the potential's cell as it was.", "In our tests the cohesive energies of 22 transition metals missed by 0.4 eV per atom on average, and a compound carries its elements' errors in proportion.", "The states at the Fermi level are averaged over about 0.1 eV.", "The formation energy is relative to ω-Ti (lower in r²SCAN than its usual form), ferromagnetic fcc Ni and fcc Ag.", "Our list of phases has no other structure of this formula, so none was compared."], "structure": {"cell": {"a": 6.94, "c": 2.928}, "sites": [["Ti", "4g", 0.1645, 0.6645, 0], ["Ni", "4h", 0.3716, 0.8716, 0.5], ["Ag", "2b", 0, 0, 0.5]], "relaxed_in": "r²SCAN", "before_relaxation": {"source": "a calculated one from the Alexandria database", "space_group": "P4/mbm", "cell": {"a": 7.015, "c": 2.943}, "sites": [["Ti", "4g", 0.1649, 0.6649, 0], ["Ni", "4h", 0.3722, 0.8722, 0.5], ["Ag", "2b", 0, 0, 0.5]]}}, "values": {"formation_energy_eV_per_atom": -0.28, "energy_above_hull_meV_per_atom": 40, "cohesive_energy_eV_per_atom": 4.59, "band_gap_eV": 0.0, "states_at_fermi_level_per_eV_per_atom": 0.83, "unenhanced_sommerfeld_coefficient_mJ_per_K2_per_mol_of_atoms": 1.96, "density_g_per_cm3": 7.56, "volume_Å3_per_atom": 14.1, "magnetic_order": "none", "dimensions_of_bonding": 3, "is_polar": false, "nearest_neighbours_Å": {"Ti–Ni": 2.5, "Ni–Ag": 2.73}, "neighbours": {"Ti": "6 Ni (2 at 2.50 and 4 at 2.52 Å), 2 Ti at 2.93 Å and 4 Ag at 2.98 Å", "Ni": "6 Ti (2 at 2.50 and 4 at 2.52 Å), 3 Ni (1 at 2.52 and 2 at 2.93 Å) and 2 Ag at 2.73 Å", "Ag": "4 Ni at 2.73 Å, 2 Ag at 2.93 Å and 8 Ti at 2.98 Å"}, "lowest_mixture_of_other_formulas": [{"formula": "TiNi", "space_group": "Cmcm", "share_of_atoms": 0.8, "formation_energy_eV_per_atom": -0.4, "structure_is_from": "the Materials Project"}, {"formula": "Ag", "share_of_atoms": 0.2}], "energy_above_that_mixture_meV_per_atom": 40}, "notes_on_the_results": {"notes": ["No lower state came from starting with parallel or opposed spins."]}, "run_times": {"relaxation_and_ground_state": ["The learned potential PET-OMat, first guess at the structure, which DFT may not use (10 atoms): 12 s on 4 vCPUs (AMD EPYC).", "r²SCAN single point, 15 runs: from 9 s (10 atoms, 216 k-points, light settings) to 41 s (10 atoms, 216 k-points, spin-polarised, light settings) on 4 vCPUs (AMD EPYC), summing to 5.9 min.", "r²SCAN single point, 2 runs (20 atoms, 108 k-points, spin-polarised, light settings): 15 to 16 s each on 16 vCPUs (AMD EPYC).", "r²SCAN relaxation (10 atoms, 256 k-points, 5 steps): 23 s on 4 vCPUs (AMD EPYC).", "r²SCAN single point with band energies (10 atoms, 288 k-points, bands at 163 k-points): 9 s on 16 vCPUs (AMD EPYC).", "Together these used 37 vCPU-minutes."]}}